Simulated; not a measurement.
{"formula": "BiS2", "space_group": "C2/m", "property": "Seebeck coefficient against doping and temperature", "of": {"carriers": "holes"}, "method": {"name": "Boltzmann equation at a constant relaxation time, on r²SCAN's bands with spin–orbit coupling and without rVV10", "program": "The DFT code and BoltzTraP2 26.3.1", "known_error": "In our tests on 18 doped crystals with gaps under 1 eV in r²SCAN, it missed 76 measured coefficients by 24 μV/K in the median, and nine in ten by under 100."}, "notes": ["BoltzTraP2 interpolated the bands from 437 k-points that symmetry leaves distinct, and misses further points near the edges by about 1 meV.", "Each mass is that of one parabolic band with as many holes and the same conductivity or Seebeck coefficient. Those are of the holes alone, and count the undoped crystal's own among them.", "The values without an axis are for grains of all orientations side by side. In so low a symmetry the axes are the conductivity's principal ones, which are found anew at each doping and temperature.", "While one sign of carrier conducts, the coefficient depends on how the relaxation time changes with energy, and not on its length. The second set of values has scattering in proportion to the density of states, which in doped crystals missed measurements by more, nearly always falling short, and sometimes had the wrong sign.", "The highest power factor is sought among the dopings of 10¹⁷ to 10²¹ per cm³ that give the coefficient the carriers' own sign, and leave the Fermi level within 0.5 eV of the gap.", "Doping only moves the Fermi level in the static crystal's bands, which is crude at 10²¹ per cm³. Phonon drag and polarons are left out, and whether the crystal can be so doped or so heated isn't calculated.", "The remaining notes are on the crystal's structure and ground state.", "Without spin–orbit coupling, the gap in r²SCAN+rVV10 of a compound of Pb, Bi or Po can be far wider than the real one, as it is in PbTe and Bi₂Te₃.", "With spin–orbit coupling a gap in r²SCAN+rVV10 is usually too narrow, so it needn't be nearer the real one than the gap without."], "caution": "Some of these results are doubtful; see the notes after them.", "values": {"net_doping_per_cm3": [1e+18, 1e+19, 1e+20, 1e+21], "seebeck_coefficient_microvolt_per_K": {"300 K": [524, 331, 171, 53], "600 K": [650, 453, 263, 99], "900 K": [512, 508, 315, 135]}, "seebeck_coefficient_with_scattering_by_density_of_states_microvolt_per_K": {"300 K": [416, 224, 73, 17], "600 K": [545, 349, 167, 41], "900 K": [230, 414, 230, 71]}, "seebeck_coefficient_by_axis_microvolt_per_K": {"best conducting": {"300 K": [523, 330, 170, 58], "600 K": [653, 456, 266, 105], "900 K": [595, 513, 319, 139]}, "second": {"300 K": [515, 323, 167, 49], "600 K": [645, 448, 259, 96], "900 K": [418, 503, 313, 135]}, "third": {"300 K": [574, 378, 194, 46], "600 K": [660, 462, 266, 83], "900 K": [542, 501, 306, 115]}}, "conductivity_over_relaxation_time_1e18_per_ohm_m_s": {"300 K": [0.07, 0.69, 6.2, 44], "600 K": [0.053, 0.52, 5.0, 38], "900 K": [0.057, 0.41, 4.0, 32]}, "conductivity_over_relaxation_time_by_axis_1e18_per_ohm_m_s": {"best conducting": {"300 K": [0.1, 0.99, 8.9, 64], "600 K": [0.076, 0.76, 7.2, 56], "900 K": [0.078, 0.6, 5.8, 48]}, "second": {"300 K": [0.093, 0.91, 7.8, 54], "600 K": [0.066, 0.65, 6.2, 46], "900 K": [0.075, 0.51, 4.9, 39]}, "third": {"300 K": [0.017, 0.17, 1.9, 15], "600 K": [0.016, 0.16, 1.6, 12], "900 K": [0.017, 0.13, 1.2, 9.4]}}, "undoped_seebeck_coefficient_microvolt_per_K": {"600 K": 109, "900 K": 113}, "undoped_seebeck_coefficient_with_scattering_by_density_of_states_microvolt_per_K": {"600 K": -403, "900 K": -210}, "undoped_seebeck_coefficient_by_axis_microvolt_per_K": {"best conducting": {"600 K": -151, "900 K": -62}, "second": {"600 K": 452, "900 K": 333}, "third": {"600 K": 328, "900 K": 196}}, "undoped_conductivity_over_relaxation_time_1e18_per_ohm_m_s": {"600 K": 0.00095, "900 K": 0.037}, "undoped_conductivity_over_relaxation_time_by_axis_1e18_per_ohm_m_s": {"best conducting": {"600 K": 0.0016, "900 K": 0.059}, "second": {"600 K": 0.001, "900 K": 0.043}, "third": {"600 K": 0.00024, "900 K": 0.01}}, "undoped_carriers_of_each_sign_per_cm3": {"600 K": 9600000000000000.0, "900 K": 5.1e+17}, "fermi_level_below_the_valence_band_top_eV": {"300 K": [-0.08, -0.02, 0.05, 0.19], "600 K": [-0.25, -0.13, 0.0, 0.17], "900 K": [-0.43, -0.26, -0.08, 0.14]}, "conductivity_mass_in_electron_masses": {"300 K": [0.4, 0.41, 0.46, 0.63], "600 K": [0.53, 0.54, 0.56, 0.74], "900 K": [0.69, 0.69, 0.71, 0.88]}, "seebeck_mass_in_electron_masses": {"300 K": [1.3, 1.3, 1.6, 1.8], "600 K": [1.7, 1.7, 1.8, 1.8], "900 K": [1.8, 1.8, 1.8, 1.8]}, "highest_power_factor_over_relaxation_time_1e10_W_per_m_K2_s": {"300 K": 22, "600 K": 46, "900 K": 62}, "doping_at_that_power_factor_per_cm3": {"300 K": 3e+20, "600 K": 4e+20, "900 K": 6e+20}, "seebeck_coefficient_at_that_power_factor_microvolt_per_K": {"300 K": 114, "600 K": 161, "900 K": 174}, "gap_of_these_bands_eV": 0.92}, "structure": {"cell": {"a": 15.835, "b": 4.021, "c": 11.404, "beta": 127.47}, "sites": [["Bi", "4i", 0.1053, 0, 0.3844], ["Bi", "4i", 0.203, 0, 0.1047], ["S", "4i", 0.1565, 0, 0.841], ["S", "4i", 0.2866, 0, 0.6509], ["S", "4i", 0.4229, 0, 0.4653], ["S", "4i", 0.4642, 0, 0.052]], "relaxed_in": "r²SCAN+rVV10", "starting_structure": "a calculated one from the Materials Project"}, "ground_state": {"method": "r²SCAN+rVV10", "program": "dft", "energy_above_hull_meV_per_atom": 11, "magnetic_order": "none"}, "notes_on_the_results": {"notes": ["The undoped crystal's own electrons and holes change the coefficient by 10 μV/K or more up to 10¹⁸ per cm³ at 900 K, and the second set's often at heavier doping and lower temperature too. Those values hang on the gap, and on giving electrons and holes the same relaxation time. r²SCAN usually makes a gap too narrow. HSE06 gives these bands a gap of 1.23 eV.", "The bands have a gap of 0.92 eV, against a gap of 1.34 eV without spin–orbit coupling.", "Within 0.3 eV of their top, the valence bands have maxima at a point near k = (1, 0.27, −0.5) (2 valleys), at Γ (one valley, 0.03 eV lower), at a point near k = (0.97, 0.26, −0.15) (2 valleys, 0.10 eV lower) and at Γ (one valley, 0.27 eV lower). Here k is in the reciprocal axes of the conventional cell. Valleys with a barrier of under 15 meV between them count as one.", "The undoped values hang on the gap, and the coefficient above all on the assumption that electrons and holes have the same relaxation time. At 600 and 900 K the two sets disagree even in its sign, so the bands alone don't settle it. At 600 K they hold only for a perfect crystal, since a real one's defects can outnumber so few carriers. At 300 K the gap is too wide for the sums to give them."]}, "run_times": {"this_property": ["r²SCAN single point, 2 runs (12 atoms): 10 s (40 k-points) and 14 s (135 k-points) on 4 vCPUs.", "r²SCAN single point with band energies, 3 runs (12 atoms, 40 k-points): from 8 s (bands at 63 k-points) to 10 s (bands at 68 k-points) on 16 vCPUs (Intel Xeon), summing to 28 s.", "r²SCAN single point with band energies (12 atoms, 40 k-points, bands at 26 k-points): 11 s on 4 vCPUs (AMD EPYC).", "r²SCAN+SOC single point with band energies, 3 runs (12 atoms, 40 k-points): from 70 s (bands at 40 k-points) to 7.4 min (bands at 264 k-points) on 16 vCPUs, summing to 14 min.", "BoltzTraP2, band interpolation and Boltzmann transport (12 atoms, 10 bands, 437 irreducible k-points): 6 s on 4 vCPUs (AMD EPYC).", "BoltzTraP2, band interpolation and search for valleys (12 atoms, 10 bands, 437 irreducible k-points): 5 s on 4 vCPUs (AMD EPYC).", "Together these used 3.9 vCPU-hours."]}}